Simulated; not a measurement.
{"property": "XPS core-level shifts at a defect", "host": "β-Si₃N₄", "formula": "Si3N4", "space_group": "P6_3/m", "defect": "Ga on a site of Si", "symbol": "Ga_Si(-1)", "charge": -1, "series": ["Core-level shifts of the host's atoms around a guest on a site of Si in β-Si₃N₄"], "method": "Every value is calculated by DFT, and not measured, in the plane-wave PAW program VASP 6.6.1. The cell has 168 sites, on a lattice from r²SCAN in our DFT code, with one mean-value k-point, a cutoff of 410 eV, a finer grid for the density than usual and the PAW files Ga_d_GW, N and Si_GW. The start is the lowest state of this charge in an earlier search of many sites, shapes and spins, in r²SCAN and HSE06. Its relaxation is in the meta-GGA r²SCAN, as a closed shell. That state's bonds, charges and core levels are used to choose at most three atoms, within 5.5 Å of the defect. On that structure, r²SCAN, the screened hybrid HSE06 and the GGA PBEsol give each one's binding energy as the difference of two total energies (ΔSCF), without and with a whole core hole. Its electron leaves the cell, the valence electrons relax, and the atoms and the other core electrons are held. The hole has no spin, and there is no spin–orbit coupling. Such an energy holds a constant of the PAW file, so only its shift is given, from a reference in the same supercell. Our own code aligns each cell with the perfect one by its far atoms' core levels, and takes out the potential of a charged defect's images, as Kumagai and Oba's point charges (Phys. Rev. B 89, 195205) in the crystal's calculated static permittivity. Bader charges are from critic2, with the smooth valence density summed in the whole density's basins, so they can differ from all-electron ones. The warm-ups start from neutral atoms' density, which in a charged cell draws a harmless warning from VASP's mixer (BRMIX).", "definitions": "A positive shift is to a higher binding energy. It's that between two peaks of one sample, with one Fermi level, in the limit of few defects. A defect that moves the Fermi level also moves all the peaks together, which isn't counted. A charged defect's own potential is counted, with no screening by free carriers or by a nearby defect of the other sign. The initial-state part is from the Kohn–Sham core level in the ground state, and the screening part is the rest, which is negative where the electrons screen the hole better than at the reference. The final state is the one that an SCF with a closed shell reached, and there are no satellites, widths or intensities. Few atoms lie beside a dilute defect, so a shift doesn't show that its peak could be seen. A small v is a vacancy.", "lab_check": "This method missed its lab check, whose mark was a mean miss of 25%. On 36 shifts of a host's atom with one or two known bonds changed, r²SCAN's mean miss was 0.63 eV, or 56% of the measured shifts' mean size (59% in HSE06 and 52% in PBEsol). Of the 34 that were measured at 0.3 eV or more, it gave 33 the right sign and 1 almost no shift, but it gave the smaller shift of Si–H in silicon the wrong sign. All are lines of O, C, Si, Ge or As, so no metal's line was checked, and none was measured at a lone defect in a bulk crystal. They are of the same bond at a surface, at an interface or in a film, where its strain, screening and charge differ. Our shift was too large in 13 of the 14 where our defect was charged (mostly O–H), and too small in 15 of the 22 where it was neutral. On 6 shifts between two forms of a guest, mostly in heavily doped or implanted samples, r²SCAN's mean miss was 2.55 eV (89%), with every sign right. Most of that miss is from two shifts in SiO₂ between forms of opposite charge, which it made about 2.5 times too large.", "known_error": "In our tests in r²SCAN, a cell about twice as large moved 35 shifts at 16 charged defects by a mean 0.02 eV (1.5% of their mean size) and at most 0.08, and 12 shifts at 6 neutral ones by a mean 0.04 eV (6%) and at most 0.15, at a deep defect in silicon. A cutoff of 600 eV with harder PAW files for the light elements moved 20 shifts by a mean 0.01 eV (0.7%). Like atoms' core levels in the perfect cells differ by up to 0.04 eV, and mostly by under 0.01, so a shift of under 0.1 eV means little. Searching 47 defects again, with three times the random moves, found a state that was over 0.1 eV lower at 5 of their 154 stable charges (3%), all in oxides.", "notes": ["Ga's own line isn't given, as this defect is the reference for Ga's other forms in this crystal.", "In our tests on a few gas molecules, the frozen core of this PAW file for Si made Si 2p shifts about 10% larger than all-electron ΔSCF's in PySCF with bonds to F or Cl, and about 20% with bonds to O."], "lines": [{"line": "N 1s", "atom": "N4", "which": "the N whose bonds the defect changes most, or one of several such, which is on or near a site of its own, 1.9 Å from the nearest part of the defect", "neighbours_in_r²SCAN": "2 Si at 1.68 Å and 1 Ga at 1.88 Å", "Bader_charge_in_r²SCAN_e": -2.16, "against": "the line of N on the same kind of site in the perfect crystal", "shift_eV": {"r²SCAN": -1.32, "HSE06": -1.33, "PBEsol": -1.24}, "shift_from_the_mean_line_of_all_its_sites_eV": {"r²SCAN": -1.22, "HSE06": -1.23, "PBEsol": -1.15}, "agreement_between_methods": "The three methods agree on the sign. They span 0.09 eV, or 7% of their mean size.", "parts_in_r²SCAN_eV": {"initial_state": -1.2, "screening": -0.12}, "alignment_and_images_included_in_r²SCAN_eV": -0.42, "reference_sites_in_r²SCAN": [{"is_this_atom's": true, "share": 0.75, "neighbours": "3 Si at 1.73 to 1.74 Å", "Bader_charge_e": -2.33, "shift_from_the_mean_eV": 0.1}, {"share": 0.25, "neighbours": "3 Si at 1.73 Å", "Bader_charge_e": -2.33, "shift_from_the_mean_eV": -0.3}]}, {"line": "Si 2p", "atom": "Si7", "which": "of the Si at and around the defect, the one with the largest initial-state shift, which is on or near a site of its own, 2.9 Å from the nearest part of the defect", "neighbours_in_r²SCAN": "4 N at 1.68 to 1.75 Å", "Bader_charge_in_r²SCAN_e": 3.11, "against": "the line of Si in the perfect crystal", "shift_eV": {"r²SCAN": -0.77, "HSE06": -0.77, "PBEsol": -0.74}, "agreement_between_methods": "The three methods agree on the sign. They span 0.03 eV, or 4% of their mean size.", "parts_in_r²SCAN_eV": {"initial_state": -0.77, "screening": 0.0}, "alignment_and_images_included_in_r²SCAN_eV": -0.41, "reference_sites_in_r²SCAN": [{"neighbours": "4 N at 1.73 to 1.74 Å", "Bader_charge_e": 3.11}]}], "structure_in_r²SCAN": {"shape": "One Ga lies on a 4-fold site of Si, with 4 N at 1.87 to 1.88 Å.", "largest_force_eV_per_Å": 0.03, "triplet_above_the_closed_shell_at_this_structure_and_k_point_eV": 5.32, "nearest_and_most_shifted_atoms": {"columns": "atom, x, y and z (Å from the defect's middle), Bader charge (e), and initial-state shift (eV; N 1s and Si 2p) from its own site in the perfect crystal, or for one of the defect's own atoms from its reference", "rows": ["Ga1 0.000 0.000 0.000 +1.72 –", "N2 -1.739 -0.699 -0.001 -2.16 -1.20", "N3 0.884 -0.466 -1.586 -2.16 -1.20", "N4 0.885 -0.467 1.587 -2.16 -1.20", "N5 -0.215 1.868 0.000 -2.17 -1.24", "Si6 0.006 0.034 2.929 +3.11 -0.76", "Si7 0.005 0.035 -2.929 +3.11 -0.77", "Si8 -1.845 -2.374 -0.001 +3.11 -0.73", "Si9 -3.020 0.385 0.001 +3.11 -0.75", "Si10 2.424 -1.137 -1.478 +3.11 -0.73", "Si11 2.425 -1.137 1.480 +3.11 -0.73", "N12 -0.237 -3.058 0.000 -2.33 -0.43", "Si13 -0.232 2.727 1.450 +3.11 -0.75", "Si14 -0.232 2.727 -1.449 +3.11 -0.75", "N15 3.216 -0.641 0.001 -2.33 -0.46", "N16 -1.600 -0.642 2.919 -2.33 -0.43"]}, "primitive_cell_Å": ["0.0000 0.0000 -2.9061", "3.8027 -6.5865 0.0000", "-7.6055 0.0000 0.0000"], "supercell_matrix": [[0, 2, 1], [0, 1, -1], [-4, -1, 0]], "nearest_image_Å": 13.2}, "run_times": ["r²SCAN relaxation in VASP, with core levels and a triplet's single point (168 atoms): 1,122 s on 16 vCPUs (AMD EPYC).", "r²SCAN relaxation of the perfect cell in VASP, with core levels (168 atoms): 312 s on 16 vCPUs (AMD EPYC).", "r²SCAN single point in VASP, and its Bader charges in critic2, 2 runs (168 atoms): 347 to 423 s each on 16 vCPUs (AMD EPYC, Intel Xeon).", "r²SCAN single points without a core hole and with each, in VASP, from a semilocal warm-up, 3 runs (168 atoms): 324 to 935 s each on 16 vCPUs (AMD EPYC, Intel Xeon).", "HSE06 single point without a core hole, in VASP, from a semilocal warm-up, 2 runs (168 atoms): 697 to 1,170 s each on 16 vCPUs (AMD EPYC, Intel Xeon).", "HSE06 single point with a core hole, in VASP, from a semilocal warm-up, 5 runs (168 atoms): 621 to 1,192 s each on 16 vCPUs (AMD EPYC, Intel Xeon).", "PBEsol single points without a core hole and with each, in VASP, from a semilocal warm-up, 3 runs (168 atoms): 326 to 483 s each on 16 vCPUs (AMD EPYC).", "PBEsol single point without a core hole, in VASP, from a semilocal warm-up (168 atoms): 283 s on 16 vCPUs (AMD EPYC)."]}